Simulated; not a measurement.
{"formula": "GdScGe2O7", "space_group": "C2", "property": "band gap", "method": {"name": "HSE06, without phonons or spin–orbit coupling", "program": "dft", "known_error": "In our tests on crystals other than halides to which it gave 4 to 6 eV, HSE06 missed 14 measured band gaps by 0.4 eV on average, nearly always too narrow, and 28 edges of absorption by as much, either way."}, "notes": ["HSE06 with spin–orbit coupling isn't set up here for magnets.", "The remaining notes are on the crystal's structure and ground state.", "r²SCAN can choose the wrong magnetic order, or give one to a crystal that really has none."], "caution": "The crystal's structure or ground state is in some doubt; see the notes after the results.", "structure": {"cell": {"a": 6.894, "b": 8.835, "c": 4.876, "beta": 101.05}, "sites": [["Gd", "2a", 0, 0, 0], ["Sc", "2a", 0, 0.6048, 0], ["Ge", "4c", 0.2267, 0.2877, 0.4167], ["O", "2b", 0, 0.2246, 0.5], ["O", "4c", 0.1056, 0.7955, 0.2681], ["O", "4c", 0.2095, 0.454, 0.2203], ["O", "4c", 0.2336, 0.6333, 0.7908]], "relaxed_in": "r²SCAN", "starting_structure": "a calculated one from the Alexandria database"}, "values": {"band_gap_eV": 5.78, "gap_type": "direct", "valence_top_at": "Γ", "conduction_bottom_at": "Γ", "least_direct_gap_eV": 5.78, "band_gap_with_spin_orbit_eV": null}, "ground_state": {"method": "r²SCAN", "program": "dft", "energy_above_hull_meV_per_atom": 3, "band_gap_eV": 4.63, "magnetic_order": "ferromagnetic", "kind_of_order_is_decided_in_this_method": false}, "notes_on_the_results": {"notes": ["Both edges belong to the majority spin.", "The remaining notes are on the crystal's structure and ground state.", "The magnetic order is undecided, since the lowest states are too close to rank with confidence.", "The gap depends on the order: in r²SCAN and on the same k-points, another state, with opposed spins and no net moment, has a gap that is 0.06 eV wider."]}, "run_times": {"this_property": ["HSE06 single point with band energies (11 atoms, 36 k-points, bands at 6 k-points, spin-polarised): 22 s on 16 vCPUs (AMD EPYC)."]}}